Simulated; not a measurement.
{"material": "bilayer NbOI₂", "family": "bilayers of layered halides, oxides and other crystals", "design": {"layer": "NbOI2"}, "joint": "bilayer NbOI₂", "method": "Two layers in vacuum, at 0 K, with their atoms and lattice relaxed in r²SCAN+rVV10 (PAW, 500 eV, and 700 eV for the lattice). They are also pressed up to 1.2 Å closer and relaxed again, and the lower minimum is kept. Stiffnesses are those between the layers' centres of mass, with each plane of atoms free to move as a whole, and that for shear is the mean of two directions. The parted layers keep the joint's lattice. Where a crystal has two unlike gaps that alternate, only one is calculated. Band gaps are found on a k-mesh, where any spin–orbit shift is r²SCAN's, and any shift to HSE06 is interpolated from a mesh that may be coarser. Energies and forces have no spin–orbit coupling or dipole correction. No other stacking, magnetic order or charge-density wave is sought.", "check_against_measurements": {"summary": "The gap was compared with those of 43 bulk crystals (Crystallography Open Database), 36 of them with halogens outermost. On the 40 that gave a value it was 0.02 Å too wide on average, and 0.11 Å off in a change between two of them, against 1.0 Å for predicting none. Only three had gaps under 2 Å, which came out about 0.16 Å too narrow, and without them the error is 0.09 Å against 0.46. All but one had at most 8 atoms in a layer's cell, as only half of the list does. The comparison leaves out hydroxides, which are unchecked, and five layers with pnictogens outermost that had been compared earlier, one of which was 1.1 Å wider than its bulk crystal. The stiffnesses were compared with 13 crystals' each, nearly all from a bulk crystal's elastic constants or vibrations, which needn't be a bilayer's. A change in the shear stiffness was off by a factor of 2.3, against 2.7 for predicting none, and one in the normal stiffness by a factor of 2.6, which is no better than predicting none. Without that same pnictogen the factors are 1.5 and 1.9. The work of separation is unchecked.", "properties": {"gap between the layers": {"bar": "met", "least_change_taken_as_resolved": "0.35 Å"}}, "failed": {"normal stiffness": "an error in a change of 0.96 in the logarithm, against a bar of 0.25 and 0.88 for predicting no change"}}, "start": "The layers began as they lie in a library's structure of the crystal, in space group 5, which a learned potential had relaxed. Their gap began at 3.15 Å. Once relaxed, they were pressed 1.2 Å closer and relaxed again, which led to the same energy, within 0.002 J/m².", "spins": "The calculation has no spin polarisation, since parallel spins didn't lower the energy of one layer, as it began, by over 5 meV a cell.", "k_mesh": [14, 7], "values": {"normal_stiffness_GPa_per_nm": 39.1, "breathing_mode_per_cm": 23.2, "breathing_mode_share_of_rigid_motion": 0.98, "shear_stiffness_GPa_per_nm": 17.4, "shear_modes_per_cm": [14.0, 16.6], "gap_between_outermost_nuclei_angstrom": 2.842, "nearest_atoms": "I–I", "nearest_distance_angstrom": 4.01, "work_of_separation_J_per_m2": 0.249, "rigid_pull_angstrom_and_J_per_m2": [[-0.362, 0.0373], [-0.182, 0.0081], [-0.002, 0.0], [0.178, 0.0057], [0.358, 0.0196], [0.538, 0.038], [0.718, 0.0582], [0.898, 0.0784], [1.078, 0.0976]], "one_layer_as_it_lies_in_the_joint": {"method": "HSE06 plus r²SCAN's spin–orbit shift", "band_gap_eV": 1.71}, "bilayer": {"method": "HSE06 plus r²SCAN's spin–orbit shift", "band_gap_eV": 1.68}}, "structure_before_relaxing": {"lattice_angstrom": [[4.0041, 0.0, 0.0], [0.0, 7.5739, 0.0], [0.0, 0.0, 27.0]], "symbols": ["Nb", "I", "O", "I", "I", "Nb", "I", "O", "Nb", "I", "O", "I", "I", "Nb", "I", "O"], "positions_angstrom": [[2.181, 7.07, 9.643], [1.979, 5.496, 11.927], [0.006, 7.121, 9.64], [1.964, 1.707, 7.766], [1.979, 5.483, 7.365], [2.181, 3.909, 9.649], [1.964, 1.698, 11.527], [0.006, 3.859, 9.652], [0.179, 4.986, 17.351], [3.981, 3.412, 19.635], [2.008, 5.037, 17.348], [3.966, 7.197, 15.473], [3.981, 3.399, 15.073], [0.179, 1.825, 17.357], [3.966, 7.188, 19.234], [2.008, 1.775, 17.36]], "layer": [0, 0, 0, 0, 0, 0, 0, 0, 1, 1, 1, 1, 1, 1, 1, 1]}, "structure": {"lattice_angstrom": [[3.8983, 0.0, 0.0], [0.0, 7.5176, 0.0], [0.0, 0.0, 27.0]], "symbols": ["Nb", "I", "O", "I", "I", "Nb", "I", "O", "Nb", "I", "O", "I", "I", "Nb", "I", "O"], "positions_angstrom": [[2.078, 6.994, 9.786], [1.946, 5.444, 12.08], [0.013, 7.028, 9.789], [1.928, 1.676, 7.912], [1.951, 5.428, 7.495], [2.076, 3.871, 9.794], [1.931, 1.666, 11.679], [0.011, 3.836, 9.801], [0.127, 4.958, 17.208], [3.901, 3.401, 19.507], [1.96, 4.993, 17.201], [3.881, 7.163, 15.323], [3.895, 3.385, 14.922], [0.129, 1.835, 17.216], [3.877, 7.154, 19.09], [1.962, 1.802, 17.213]], "layer": [0, 0, 0, 0, 0, 0, 0, 0, 1, 1, 1, 1, 1, 1, 1, 1]}, "run_times": ["r²SCAN+rVV10 single points, 2 runs (8 atoms): 18 to 47 s each on 16 vCPUs (AMD EPYC).", "r²SCAN+rVV10 relaxation of the lattice in the DFT code, 2 runs (16 atoms): 327 to 718 s each on 16 vCPUs (AMD EPYC, Intel Xeon).", "r²SCAN+rVV10 relaxation, 3 runs (8 to 16 atoms): 39 to 79 s each on 16 vCPUs (AMD EPYC, Intel Xeon).", "r²SCAN+rVV10 single points, 9 runs (16 atoms): 93 to 1,046 s each on 16 vCPUs (AMD EPYC, Intel Xeon).", "r²SCAN+rVV10 band edges, 4 runs (8 to 16 atoms): 13 to 34 s each on 16 vCPUs (AMD EPYC, Intel Xeon).", "r²SCAN spin–orbit band edges (8 atoms): 185 s on 16 vCPUs (Intel Xeon).", "HSE06 band edges, 2 runs (8 to 16 atoms): 434 to 4,943 s each on 16 vCPUs (Intel Xeon).", "r²SCAN spin–orbit band edges (16 atoms): 119 s on 60 vCPUs (AMD EPYC)."]}